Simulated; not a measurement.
{"formula": "Sr3AlHO4", "space_group": "I4/mcm", "property": "quasiparticle band gap", "method": {"name": "G₀W₀ from r²SCAN, without phonons or spin–orbit coupling, but for the values that name the coupling", "program": "dft", "known_error": "In our tests on 11 crystals to which it gave over 7 eV, G₀W₀ from r²SCAN missed the measured band gap by 0.45 eV on average and by up to 0.9, and was too wide in all five oxides and too narrow in three of four fluorides."}, "notes": ["For the gap with spin–orbit coupling, each band edge is moved as the coupling moves it in r²SCAN.", "Excitons absorb light below this gap: by some tens of meV in a covalent semiconductor, by up to several tenths of an eV in an oxide, and by 1 to 4 eV where molecular ions or separate groups, such as NO₂⁻ or VO₄³⁻, hold them.", "The DFT code gives the quasiparticle levels, and our own scripts extrapolate them in plane waves and k-points and interpolate them onto a denser mesh of k-points.", "Coordinates of k are in the reciprocal axes of the conventional cell."], "caution": "Some of these results are doubtful; see the notes after them.", "structure": {"cell": {"a": 6.735, "c": 11.178}, "sites": [["Sr", "4a", 0, 0, 0.25], ["Sr", "8h", 0.1681, 0.6681, 0], ["Al", "4b", 0, 0.5, 0.25], ["O", "16l", 0.1428, 0.6428, 0.3518], ["H", "4c", 0, 0, 0]], "relaxed_in": "r²SCAN", "starting_structure": "a calculated one from the Open Quantum Materials Database"}, "values": {"band_gap_eV": 7.27, "gap_type": "direct, or nearly so", "valence_top_at": "zone-boundary point k = (0.5, 0.5, 0)", "conduction_bottom_at": "zone-boundary point k = (0.5, 0.5, 0)", "least_direct_gap_eV": 7.27, "numerical_error_eV": 0.11, "quasiparticle_weight_at_valence_top": 0.78, "quasiparticle_weight_at_conduction_bottom": 0.85, "gap_between_the_same_states_in_r²SCAN_eV": 5.2, "gap_between_the_same_states_with_bare_exchange_eV": 15.0, "band_gap_with_spin_orbit_eV": 7.27, "least_direct_gap_with_spin_orbit_eV": 7.27}, "ground_state": {"method": "r²SCAN", "program": "dft", "energy_above_hull_meV_per_atom": 0, "band_gap_eV": 5.2, "magnetic_order": "none"}, "notes_on_the_results": {"notes": ["Other k-points, in another valley or along a flat band, lie so near an edge in energy that whether the gap is direct is too close to tell. Taken at face value, the valence band is 0.03 eV lower at a point near k = (0.3, 0.3, 1) than at the zone-boundary point k = (0.5, 0.5, 0).", "On 32 k-points, with the screening and the empty bands cut off at 100 eV, G₀W₀'s gap is an unconverged 6.67 eV. Extrapolating the mesh, from 16 and 32 points, changes that by 0.00 eV. Extrapolating the basis, by runs with harder PAW files and cutoffs of up to 260 eV on a coarser mesh, and by a remainder that is fitted to higher cutoffs in small cells, changes it by +0.60 eV. The numerical error is about ±0.11 eV, mostly from the basis.", "Spin–orbit coupling changes r²SCAN's gap by under 0.02 eV."]}, "run_times": {"this_property": ["G₀W₀@r²SCAN quasiparticle energies with their ground state, 4 runs (18 atoms): from 15 s (4 k-points, 634 bands, 100 eV screening cutoff) to 48 s (4 k-points, 1,286 bands, 165 eV screening cutoff) on 4 vCPUs (AMD EPYC), summing to 1.9 min.", "G₀W₀@r²SCAN quasiparticle energies with their ground state, 2 runs (18 atoms): 19 s (32 k-points, 634 bands, 100 eV screening cutoff) and 52 s (4 k-points, 2,480 bands, 260 eV screening cutoff) on 16 vCPUs (AMD EPYC).", "r²SCAN single point with band energies (18 atoms, 32 k-points, bands at 4 k-points): 8 s on 4 vCPUs (AMD EPYC).", "r²SCAN+SOC single point with band energies (18 atoms, 32 k-points, with a search for the band edges over many further k-points): 24 s on 16 vCPUs (AMD EPYC).", "Together these used 33 vCPU-minutes."]}}